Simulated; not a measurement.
{"formula": "Sc2AuAs", "space_group": "Cmcm", "property": "relaxed structure and formation energy", "method": {"name": "r²SCAN", "program": "our DFT code", "known_error": "On compounds other than oxides and halides in our tests, it missed measured formation enthalpies by 0.06 eV per atom and volumes by 1.6% on average. Its competing phases and elements may have used any of our builds. Put on one zero, their energies agreed within 0.13 meV per atom in nine of ten, but about one magnetic run in fifty ended in another state."}, "notes": ["A learned potential took the relaxation's first steps, and DFT finished it. No distortion of lower symmetry was looked for, except any that an order of spins or orbitals brings, so the crystal may be unstable against one.", "The values with spin–orbit coupling rest on a further run, with no atom moved. All the others leave it out. In our tests on six compounds, our DFT code and VASP differed by 0.01 eV per atom on average in the coupling's effect on the formation energy.", "The hull is built from a list of measured and predicted phases of these elements, in the same method. Most of those were relaxed by a learned potential and then loosely by DFT, which in a few left the potential's cell as it was.", "In our tests the cohesive energies of 22 transition metals missed by 0.4 eV per atom on average, and a compound carries its elements' errors in proportion.", "The states at the Fermi level are averaged over about 0.1 eV.", "A label such as Sc1 counts that element's sites, in the structure's order.", "The formation energy is relative to hcp Sc (ferromagnetic in r²SCAN, unlike the real metal; the moments lower that metal by about 40 meV per Sc atom), fcc Au and black As (not its usual form).", "Our list of phases has no other structure of this formula, so none was compared."], "values": {"formation_energy_eV_per_atom": -1.164, "energy_above_hull_meV_per_atom": 63, "cohesive_energy_eV_per_atom": 4.75, "band_gap_eV": 0.0, "states_at_fermi_level_per_eV_per_atom": 0.43, "unenhanced_sommerfeld_coefficient_mJ_per_K2_per_mol_of_atoms": 1.0, "density_g_per_cm3": 7.29, "volume_Å3_per_atom": 20.61, "magnetic_order": "none", "formation_energy_with_spin_orbit_eV_per_atom": -1.191, "band_gap_with_spin_orbit_eV": 0.0, "states_at_fermi_level_with_spin_orbit_per_eV_per_atom": 0.4, "dimensions_of_bonding": 3, "is_polar": false, "nearest_neighbours_Å": {"Sc–As": 2.64, "Sc–Au": 2.78}, "neighbours": {"Sc1": "1 As at 2.64 Å and 6 Au (4 at 2.78 and 2 at 3.22 Å)", "Sc2": "5 As (1 at 2.72 and 4 at 2.73 Å) and 1 Au at 3.08 Å", "Au": "7 Sc (4 at 2.78, 1 at 3.08 and 2 at 3.22 Å) and 2 Au at 2.86 Å", "As": "6 Sc (1 at 2.64, 1 at 2.72 and 4 at 2.73 Å) [AsSc₆ octahedron]"}, "shortest_distances_of_other_pairs_Å": {"Sc–Sc": 3.71}, "lowest_mixture_of_other_formulas": [{"formula": "ScAs", "space_group": "Fm-3m", "share_of_atoms": 0.5, "formation_energy_eV_per_atom": -1.593, "structure_is_from": "the Materials Project"}, {"formula": "ScAu", "space_group": "Cmcm", "share_of_atoms": 0.5, "formation_energy_eV_per_atom": -0.86, "structure_is_by_analogy": true}], "energy_above_that_mixture_meV_per_atom": 63}, "structure": {"cell": {"a": 3.773, "b": 22.096, "c": 3.957}, "sites": [["Sc", "4c", 0, 0.071, 0.25], ["Sc", "4c", 0, 0.3135, 0.25], ["Au", "4c", 0, 0.4531, 0.25], ["As", "4c", 0, 0.1902, 0.25]], "relaxed_in": "r²SCAN", "before_relaxation": {"source": "a calculated one from the Alexandria database", "space_group": "Cmcm", "cell": {"a": 3.754, "b": 22.098, "c": 4.021}, "sites": [["Sc", "4c", 0, 0.0708, 0.25], ["Sc", "4c", 0, 0.3136, 0.25], ["Au", "4c", 0, 0.4527, 0.25], ["As", "4c", 0, 0.1905, 0.25]]}}, "notes_on_the_results": {"notes": ["Through its 1 As, Sc1 shares corners with 5 Sc (Sc–As–Sc 88 to 180°). Through its 5 As, Sc2 shares edges with 8 Sc, and corners with 9 Sc (Sc–As–Sc 88 to 180°). That count leaves out Au.", "The ScAu in the mixture lies 5 meV per atom below a measured form, which is in space group Pm-3m (COD 1510291).", "No lower state came from starting with parallel or opposed spins."]}, "run_times": {"relaxation_and_ground_state": ["The learned potential PET-MAD, first guess at the structure, which DFT may not use (8 atoms): 10 s on 4 vCPUs (AMD EPYC).", "Our DFT code, r²SCAN single point, 10 runs (8 atoms): from 8 s (200 k-points, light settings) to 22 s (243 k-points, spin-polarised, light settings) on 4 vCPUs (AMD EPYC), summing to 2.3 min.", "Our DFT code, r²SCAN single point, 4 runs (16 atoms, spin-polarised, light settings): from 12 s (100 k-points) to 23 s (120 k-points) on 16 vCPUs (AMD EPYC), summing to 70 s.", "Our DFT code, r²SCAN relaxation, 2 runs (8 atoms): 6 s (240 k-points, 5 steps) and 11 s (640 k-points, 4 steps) on 16 vCPUs (AMD EPYC).", "Our DFT code, r²SCAN single point with band energies (8 atoms, 384 k-points, bands at 270 k-points): 10 s on 16 vCPUs (AMD EPYC).", "Our DFT code, r²SCAN single point with density of states (8 atoms, 160 k-points, 1,280-point k-mesh for the density of states): 8 s on 16 vCPUs (AMD EPYC).", "Our DFT code, r²SCAN+SOC single point with density of states (8 atoms, 160 k-points, 1,280-point k-mesh for the density of states): 34 s on 16 vCPUs (AMD EPYC).", "Together these used 47 vCPU-minutes."]}}